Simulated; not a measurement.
{"formula": "ZnCr2O4", "space_group": "Fd-3m", "property": "surface energy and band edges", "of": {"face": "(3 1 1)", "terminations": ["2 O (out of 3 O), with O at 0.19 Å beneath it as cut", "O (out of 3 O), with Cr at 0.56 Å beneath it as cut"]}, "method": {"name": "r²SCAN+U (U = 1 eV on Cr) on a slab", "program": "dft"}, "notes": ["The cut shares one plane's atoms unevenly between the two sides, and a face that ends in a whole plane can have very different values.", "The cut breaks 13.9 Cr–O (1.99 to 2.00 Å) and 5.2 Zn–O (1.96 Å) bonds per nm², for the two new faces together.", "The slab's two sides differ, so its energy and stress are their means, and any pair of numbers is in the order of the terminations.", "With a U, the d or f electrons at a face may have several states, and no other was sought.", "The slab is bare and stoichiometric. A learned potential (PET-OMat) chose its cut.", "The remaining notes are on the crystal's structure and ground state.", "In our tests on oxides, the gap in r²SCAN with a U missed measured ones by 0.5 eV on average, and was about as often too wide as too narrow.", "r²SCAN+U can choose the wrong magnetic order, or give one to a crystal that really has none."], "caution": "Some of these results are doubtful; see the notes after them.", "structure": {"origin_choice": 2, "cell": {"a": 8.33}, "sites": [["Zn", "8a", 0.125, 0.125, 0.125], ["Cr", "16d", 0.5, 0.5, 0.5], ["O", "32e", 0.2612, 0.2612, 0.2612]], "relaxed_in": "r²SCAN+U (U = 1 eV on Cr)", "starting_structure": "a measured one from the Crystallography Open Database", "slab": {"atoms": 196, "thickness_A": 17.6, "surface_cell": {"a": 10.22, "b": 11.79, "gamma": 107.0}}}, "values": {"mean_surface_energy_J_per_m2": null, "ionisation_energy_eV": null, "electron_affinity_eV": null}, "ground_state": {"method": "r²SCAN+U", "program": "dft", "energy_above_hull_meV_per_atom": 0, "magnetic_order": "antiferromagnetic"}, "notes_on_the_results": {"notes": ["As cut, the slab has an electric field inside, from a polar cut or from charge that passes between its sides, and it wasn't relaxed. Another termination of this face needn't have one. Such a field tilts a slab's levels, and makes its energy depend on its thickness. So its figures are unreliable, and none is given as a value.", "The remaining notes are on the crystal's structure and ground state.", "In its magnetic order, a distortion strains the crystal by up to 0.3%, which is averaged out in the structure that is given."], "on_the_method": {"known_error": "None applies, since it gives no value."}}, "run_times": {"this_property": ["The learned potential PET-OMat, first guess at the structure, which DFT may not use (28 atoms): 11 s on 4 vCPUs (AMD EPYC).", "The learned potential PET-OMat, screening and relaxations of candidate slabs, 5 runs: from 77 s (at most 96 atoms, 1 face) to 5.1 min (at most 200 atoms, 4 faces) on 16 vCPUs (AMD EPYC), summing to 14 min.", "r²SCAN+U single point, 19 runs (spin-polarised): from 18 s (28 atoms, 105 k-points) to 20 min (84 atoms, 100 k-points, cell with vacuum) on 16 vCPUs (AMD EPYC), summing to 91 min.", "r²SCAN+U single point, 4 runs (28 atoms, spin-polarised): from 24 s (48 k-points) to 43 s (40 k-points) on 4 vCPUs (AMD EPYC), summing to 2.2 min.", "r²SCAN+U single point, 5 runs (spin-polarised, cell with vacuum): from 15 min (140 atoms, 60 k-points) to 44 min (196 atoms, 30 k-points) on 32 vCPUs, summing to 1.8 h.", "r²SCAN+U relaxation in a fixed cell, 6 runs (spin-polarised, cell with vacuum): from 44 s (56 atoms, 6 k-points, 5 steps) to 20 min (196 atoms, 6 k-points, 7 steps) on 16 vCPUs (AMD EPYC), summing to 41 min.", "r²SCAN+U relaxation in a fixed cell (140 atoms, 28 k-points, spin-polarised, cell with vacuum, 6 steps): 15 min on 32 vCPUs (AMD EPYC).", "r²SCAN+U single point with band energies (140 atoms, 60 k-points, bands at 22 k-points, spin-polarised, cell with vacuum): 20 min on 32 vCPUs (AMD EPYC).", "r²SCAN+U single point with band energies (28 atoms, 32 k-points, bands at 1 k-point, spin-polarised): 19 s on 4 vCPUs (AMD EPYC).", "r²SCAN+U single point with band energies, 2 runs (spin-polarised, cell with vacuum): 3.1 min (84 atoms, 12 k-points, bands at 22 k-points) and 22 min (196 atoms, 9 k-points, bands at 14 k-points) on 16 vCPUs (AMD EPYC).", "HSE06 single point, 3 runs (spin-polarised): from 37 s (28 atoms, 32 k-points) to 21 min (140 atoms, 4 k-points, cell with vacuum) on 16 vCPUs (AMD EPYC), summing to 26 min.", "HSE06 single point (84 atoms, 8 k-points, spin-polarised, cell with vacuum): 9.8 min on 32 vCPUs (AMD EPYC).", "Together these used 136 vCPU-hours.", "These runs were for 8 cuts of its faces together."]}}